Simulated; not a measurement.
{"formula": "InGaP2", "space_group": "I-42d", "property": "point defect", "of": {"defect": "P on In's site"}, "method": {"name": "DD-RSH-CAM supercell at one k-point, with the atoms held where r²SCAN left them after a search in PBEsol, and corrected for its size", "program": "VASP 6.6.1, with our DFT code for the band gap and the permittivities, and pydefect 0.10.1 for the correction", "known_error": "This sort of defect wasn't checked systematically, but donors' levels deeper than 0.1 eV were 0.4 eV from measured ones on average, and anion vacancies' 0.2 eV."}, "notes": ["Charges from +2 to −4 were calculated, in a supercell of 48 atoms whose images lie 10.6 Å apart. There, at one mean-value k-point, away from Γ, VASP relaxed 22 defect structures with PBEsol, and then, with r²SCAN, the best at each charge that the defect held. A relaxation stops, often at its first step in the second functional, once it is predicted to gain under 4 meV more in the first or 8 meV in the second, and that gain is counted. One that runs out of steps may have up to 50 meV left. The size correction (after Kumagai and Oba) uses a static permittivity of 12.1 to 12.2 by axis.", "Only the nearest neighbours are listed, so longer bonds may be left out.", "The remaining notes are on the crystal's structure and ground state.", "The gap in r²SCAN is typically 20 to 30% too narrow, by our tests."], "caution": "The crystal's structure or ground state is in some doubt; see the notes after the results.", "structure": {"cell": {"a": 5.69, "c": 11.279}, "sites": [["In", "4a", 0, 0, 0], ["Ga", "4b", 0, 0, 0.5], ["P", "8d", 0.2771, 0.25, 0.125]], "relaxed_in": "r²SCAN", "starting_structure": "a calculated one from the Alexandria database"}, "values": {"host_band_gap_eV": 2.03, "stable_charges": [2, 1, 0, -1], "transition_levels": [{"charges": "+2/+1", "above_valence_band_eV": 0.93, "below_conduction_band_eV": 1.1}, {"charges": "+1/0", "above_valence_band_eV": 1.23, "below_conduction_band_eV": 0.81}, {"charges": "0/-1", "above_valence_band_eV": 1.83, "below_conduction_band_eV": 0.2}]}, "ground_state": {"method": "r²SCAN", "program": "our DFT code", "energy_above_hull_meV_per_atom": 12, "magnetic_order": "none"}, "notes_on_the_results": {"notes": ["VASP then ran DD-RSH-CAM on five of the defect's structures and on the perfect cell, with the atoms held. Those are the states that were stable in r²SCAN or might become so, and the hybrid hasn't tested any other charge. The valence-band top is the perfect cell's highest level, moved by r²SCAN's step from its k-point to the true top, and the gap of 2.0 eV is DD-RSH-CAM's by our DFT code. DD-RSH-CAM's share of exact exchange falls from 100% at short range to 10% at long range, which is the inverse of the crystal's electronic permittivity, and is half way between at 0.4 Å.", "As the Fermi level rises through the gap, the defect's charge goes from +2 to +1, then 0, then −1. (+2/+1) lies 0.93 eV above the valence-band top and 1.10 eV below the conduction-band bottom. (+1/0) lies 1.23 eV above the valence-band top and 0.81 eV below the conduction-band bottom. (0/−1) lies 1.83 eV above the valence-band top and 0.20 eV below the conduction-band bottom.", "Counting from the valence-band top, the study from r²SCAN's energies, in HSE06's gap of 2.0 eV, has (+2/+1) at 0.75 eV; (+1/0) at 1.10 eV; (0/−1) at 1.66 eV. That puts (+2/+1) 1.21 eV, (+1/0) 0.87 eV and (0/−1) 0.30 eV below HSE06's conduction-band bottom.", "At a charge of +2, it has 4 P at 2.27 Å, where In had 4 P at 2.55 Å. At a charge of +1, with one unpaired electron and 65% of the atoms' spin on three P, it has 4 P at 2.29 to 2.47 Å, where In had 4 P at 2.55 Å. At a charge of 0, it has 4 P at 2.32 to 2.56 Å, where In had 4 P at 2.55 Å. At a charge of −1, with one unpaired electron and 42% of the atoms' spin on one P, it has 3 P at 2.24 to 2.35 Å, where In had 4 P at 2.55 Å (of which 1 P is now 3.33 Å away), and lies 1.0 Å off the site.", "The remaining notes are on the crystal's structure and ground state.", "Learned potentials relaxed some other structures of this formula and put them higher, and DFT didn't calculate them, so one may still be lower."]}, "run_times": {"this_property": ["Our DFT code, r²SCAN DFPT permittivity and Born charges with their ground state (8 atoms, 75 k-points, 8×8×8 k-mesh for the density and further k-points of its own for the field's response): 63 s on 4 vCPUs (AMD EPYC).", "Our DFT code, RPA@r²SCAN dielectric matrix at one q-point with its ground state (8 atoms, 4 k-points, 762 empty bands, 150 eV screening cutoff): 12 s on 16 vCPUs (AMD EPYC).", "Our DFT code, DD-RSH-CAM single point (8 atoms, 75 k-points): 27 s on 16 vCPUs (AMD EPYC).", "Our DFT code, DD-RSH-CAM's screened stand-in single point with band energies (8 atoms, 75 k-points, bands at 3 k-points): 58 s on 16 vCPUs (AMD EPYC).", "Our DFT code, r²SCAN single point (8 atoms, 75 k-points): 7 s on 4 vCPUs (AMD EPYC).", "Our DFT code, HSE06 single point with band energies (8 atoms, 75 k-points, bands at 3 k-points): 41 s on 16 vCPUs (Intel Xeon).", "Our DFT code, r²SCAN single point with band energies (8 atoms, 5×5×5 k-mesh, bands at 4 k-points): 5 s on 4 vCPUs (AMD EPYC).", "Our DFT code, r²SCAN DFPT Γ-point phonons, permittivity and Born charges with their ground state (8 atoms, 75 k-points, 8×8×8 k-mesh for the density and further k-points of its own for the field's response): 34 s on 16 vCPUs (AMD EPYC).", "pydefect, finite-size charge corrections, 28 runs: 2 to 3 s each on 4 vCPUs, summing to 60 s.", "Its runs, timed or not, include those on the perfect crystal, and the semilocal search for the defect's structures."]}}